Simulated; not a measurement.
{"formula": "Mg3Au4Al2", "space_group": "C2/m", "property": "orbital make-up of the electronic states", "method": {"name": "r²SCAN, with Löwdin's projections of the states", "program": "our DFT code", "known_error": "In our tests on 61 crystals, our DFT code and VASP agreed within 0.05 eV on a centre and 1 point on a share nine times in ten, but another choice of orbitals often changes a share by 10 to 60% of itself, and typically moves a centre by 0.1 eV, or by 0.3 for an early metal's d and 0.7 for a metal's p."}, "notes": ["Our DFT code projects the states on free atoms' orbitals, made orthogonal by Löwdin's method, and our own script averages over energy, so counts and shares are approximate.", "A shell's centre is the mean energy of the middle 80% of its filled states, over all its element's atoms, and its marks are the means around their 10% and 90% points. Its count includes its share of the bonds, so a formally empty shell has one too.", "Energies are from the Fermi level, and states are counted down to −12 eV, or −17 for Al 3p. A shell may have gaps between its marks, so its centre is a mean and needn't be a level. Weight in a distant band can pull a mark far out, and the centre too.", "Densities of states are of both spins, and are converged to about 5%, except beside narrow peaks and in dips. Those at the Fermi level are averaged over about 0.1 eV, so beside a steep edge they take in its tail.", "These states are calculated without spin–orbit coupling, which would split Au 5d."], "caution": "Some of these results are doubtful; see the notes after them.", "values": {"filled_shells": {"Au 5d": {"electrons_per_atom": 9.7, "centre_eV": -5.49, "lower_mark_eV": -6.5, "upper_mark_eV": -4.2}, "Al 3p": {"electrons_per_atom": 2.6, "centre_eV": -3.7, "lower_mark_eV": -7.5, "upper_mark_eV": -0.6}}, "states_at_the_fermi_level_per_eV_per_atom": 0.27, "mean_states_per_eV_per_atom_in_ranges_from_the_fermi_level": {"−1.5 to 0 eV": 0.3, "−0.3 to 0 eV": 0.28, "0 to 0.3 eV": 0.28, "0 to 1.5 eV": 0.24}, "shares_at_the_fermi_level_percent": {"Al 3p": 33, "Au 5d": 9, "the rest": 58}, "states_at_the_fermi_level_per_eV_per_atom_of_its_element": {"Au 5d": 0.057, "Al 3p": 0.4}}, "structure": {"cell": {"a": 7.849, "b": 4.549, "c": 9.46, "beta": 106.64}, "sites": [["Mg", "2a", 0, 0, 0], ["Mg", "4i", 0.4045, 0, 0.2125], ["Au", "4i", 0.1093, 0, 0.3248], ["Au", "4i", 0.2986, 0, 0.8952], ["Al", "4i", 0.199, 0, 0.6012]], "relaxed_in": "r²SCAN", "starting_structure": "a calculated one from the Alexandria database"}, "ground_state": {"method": "r²SCAN", "program": "our DFT code", "energy_above_hull_meV_per_atom": 47, "magnetic_order": "none"}, "notes_on_the_results": {"notes": ["Within 1.5 eV of the Fermi level the density of states, per eV and atom and averaged over about 0.1 eV, is highest (0.33) at −1.35 eV. Within 1.5 eV of the Fermi level it is lowest (0.17) at +1.25 eV.", "The rest of the states lies in shells that aren't named, such as most elements' outer s, or in no orbital, as between the atoms. At the Fermi level it is so large that the named shells are a poor description. Most metals' empty p shells aren't projected on, so their neighbours' counts and shares take in part of that weight."]}, "run_times": {"this_property": ["Our DFT code, r²SCAN single point with density of states (9 atoms, 9×9×9 k-mesh, 17×17×17 k-mesh for the density of states): 63 s on 16 vCPUs (AMD EPYC)."]}}